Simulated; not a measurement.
{"formula": "MgP2", "space_group": "P4_32_12", "property": "point defect", "of": {"defect": "Ge on P's site", "site": ["P", "8b", 0.196, 0.7199, 0.436]}, "method": {"name": "r²SCAN supercell at one k-point, searched from several starting structures in PBEsol, corrected for its size, and set against HSE06's band edges", "program": "VASP 6.6.1, with our DFT code for the band edges and the permittivity, and pydefect 0.10.1 for the correction", "known_error": "Twenty-four acceptors' levels were 0.26 eV from measured ones on average, and mostly too deep; formation energies were 0.5 eV off for Schottky and Frenkel pairs, nearly all in halides, and a like calculation of neutral oxygen vacancies was 0.8 eV off."}, "notes": ["Only the nearest neighbours are listed, so longer bonds may be left out.", "The remaining notes are on the crystal's structure and ground state.", "The gap in r²SCAN is typically 20 to 30% too narrow, by our tests."], "caution": "Some of these results are doubtful; see the notes after them.", "structure": {"cell": {"a": 5.31, "c": 19.639}, "sites": [["Mg", "8b", 0.1256, 0.3535, 0.1991], ["P", "8b", 0.0191, 0.0225, 0.6272], ["P", "8b", 0.196, 0.7199, 0.436]], "relaxed_in": "r²SCAN", "starting_structure": "a guess, made by putting other elements into another crystal's structure, and relaxing or resizing it with learned potentials"}, "values": {"host_band_gap_eV": 2.15, "stable_charges": [1, 0, -1], "transition_levels": [{"charges": "+1/0", "above_valence_band_eV": 0.43, "below_conduction_band_eV": 1.72}, {"charges": "0/-1", "above_valence_band_eV": 1.18, "below_conduction_band_eV": 0.98}], "formation_energy_with_fermi_level_at_valence_band_top_eV": {"+1": 0.89, "0": 1.32, "-1": 2.5}, "formation_energy_with_fermi_level_in_mid_gap_eV": 1.32, "growth_for_these_energies": {"favours_the_defect": "most", "chemical_potentials_from_elements_at_0_K_eV": {"Ge": 0.0, "P": -0.19}, "in_equilibrium_with": ["the phases into which the crystal would decompose, in its place", "elemental Ge", "solid Mg₃P₂ from the Materials Project", "solid MgP₄ from the Materials Project"]}, "unpaired_electrons": {"+1": 0, "0": 1, "-1": 0}, "capture_of_a_carrier": {"charge_before": -1, "captures": "hole", "zero_phonon_line_eV": 1.18, "relaxation_energy_eV": 0.22, "mean_phonon_energy_meV": 31, "huang_rhys_factor": 7.2, "classical_barrier_to_nonradiative_capture_eV": 1.04, "emission_peak_if_radiative_eV": 0.96, "emission_width_at_300_K_eV": 0.27}}, "ground_state": {"method": "r²SCAN", "program": "our DFT code", "energy_above_hull_meV_per_atom": 60, "magnetic_order": "none"}, "notes_on_the_results": {"notes": ["Charges from +1 to −1 were calculated, in a supercell of 96 atoms whose images lie 10.6 Å apart. There, at one mean-value k-point, away from Γ, VASP relaxed ten defect structures with PBEsol, and then, with r²SCAN, the best at each charge that the defect held. A relaxation stops, often at its first step in the second functional, once it is predicted to gain under 4 meV more in the first or 8 meV in the second, and that gain is counted. One that runs out of steps may have up to 50 meV left. The size correction (after Kumagai and Oba) uses a static permittivity of 8.1 to 8.8 by axis. Of two sites it is on the one that is lowest at a charge of −1, by 0.05 eV in PBEsol. Its other charges were started only there, and on another site its levels may differ.", "Aligned by the mean electrostatic potential, HSE06's valence-band top lies 0.32 eV below r²SCAN's, and its conduction-band bottom 0.16 eV above r²SCAN's, whose gap is 1.67 eV with the supercell's settings. Unless it is said below, a deep level stays put while those edges move, so its depth changes by that edge's shift.", "At a charge of −1, it has 2 P at 2.34 Å and 2 Mg at 2.57 to 2.63 Å, where P had 2 P at 2.17 to 2.22 Å and 2 Mg at 2.55 to 2.60 Å. At a charge of 0, with one unpaired electron and 52% of the atoms' spin on one Ge, it has 2 P at 2.32 Å and 2 Mg at 2.70 Å, where P had 2 P at 2.17 to 2.22 Å and 2 Mg at 2.55 to 2.60 Å. At a charge of +1, it has 2 P at 2.26 to 2.30 Å and 1 Mg at 2.68 Å, where P had 2 P at 2.17 to 2.22 Å and 2 Mg at 2.55 to 2.60 Å (of which 1 Mg is now 3.03 Å away), and lies 0.4 Å off the site.", "These energies put the crystal 60 meV per atom above its competing phases of other formulas, so it is taken as level with them, which narrows the chemical potentials' range or fixes them.", "At a charge of −1 the defect can capture a hole from the valence-band top, which frees 1.18 eV. The atoms then move, by 2.4 amu^½ Å in mass-weighted distance, and give 0.22 eV to phonons, so the emission peaks at 0.96 eV. Of that relaxation, 0.03 eV is the correction for the cell's size, mostly for the ions' polarisation beyond it. The motion and its forces are only those within the cell. By the forces that set off that motion, the phonons' mean energy is 31 meV, and so the Huang–Rhys factor is 7.2. That makes the band 0.19 eV wide at half its height in the cold, and 0.27 eV at 300 K. The two states' parabolas cross 1.0 eV up, which is the classical barrier to capture without light. Any error in HSE06's gap passes into these energies. Stiff modes rule the phonons' mean energy, so the Huang–Rhys factor is a lower bound. In our tests in GaN, this method's emission peaks were 0.15 to 0.9 eV too low.", "No growth is in equilibrium with so unstable a crystal. Its own atoms' chemical potentials are on average 0.06 eV higher than those that are used, and one element's may be many times that, which would shift the formation energies, but not the levels."]}, "run_times": {"this_property": ["Our DFT code, r²SCAN single point (24 atoms, 18 k-points): 14 s on 4 vCPUs (AMD EPYC).", "Our DFT code, HSE06 single point with band energies (24 atoms, 18 k-points, bands at 3 k-points): 2.5 min on 16 vCPUs (Intel Xeon).", "Our DFT code, r²SCAN single point with band energies (24 atoms, 36 k-points, bands at 4 k-points): 16 s on 4 vCPUs (AMD EPYC).", "Our DFT code, r²SCAN DFPT Γ-point phonons, permittivity and Born charges with their ground state (24 atoms, 32 k-points, further k-points of its own for the field's response): 2.0 min on 16 vCPUs (AMD EPYC).", "pydefect, finite-size charge corrections, 10 runs: 2 to 4 s each on 4 vCPUs (AMD EPYC), summing to 31 s.", "Its runs, timed or not, include those on the perfect crystal, and any on an element, but not those behind its hull of competing phases."]}}